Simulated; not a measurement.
{"formula": "NaMgPuCl6", "space_group": "P-31c", "property": "magnetic ground state among collinear orders", "method": {"name": "r²SCAN+rVV10", "program": "dft", "known_error": "On compounds of Ce, Yb and the actinides in our tests, it told rightly whether a magnet has a net moment or is an antiferromagnet in 29 of 41, and gave moments to 30 of 43 that have no magnetic order."}, "notes": ["The moments are spins alone, and a site's is that within a sphere whose radius is about 0.4 of its atom's shortest bond.", "The values with spin–orbit coupling rest on a further run, with no atom moved and the spins started along c. All the others leave it out. A small change in an actinide's spin doesn't show that the coupling matters little.", "A partly filled 5f shell has several states in r²SCAN, and a calculation can end in one that is up to 0.1 eV per atom above the lowest, with another gap and another ranking of the magnetic orders.", "The moments on plutonium are the spins alone, without the orbital moment, which opposes the spin and is usually as large or larger. The real moments on plutonium, and their order, may be quite different, or they may vanish. With five 5f electrons plutonium's real moment is about 1 μB at most, and with six it is zero, so a larger spin here doesn't mean a larger real moment.", "r²SCAN puts the filled 5f levels of plutonium too high and the empty ones too low, so the real gap may be much wider than r²SCAN's, as it was by 1.5 to 2 eV in our tests of three dioxides.", "With spin–orbit coupling a gap in r²SCAN+rVV10 is usually too narrow, so it needn't be nearer the real one than the gap without."], "caution": "Some of these results are doubtful; see the notes after them.", "structure": {"cell": {"a": 6.713, "c": 11.882}, "sites": [["Na", "2b", 0, 0, 0], ["Mg", "2c", "1/3", "2/3", 0.25], ["Pu", "2d", "2/3", "1/3", 0.25], ["Cl", "12i", 0.0254, 0.3627, 0.1293]], "relaxed_in": "r²SCAN+rVV10", "starting_structure": "a calculated one from the Alexandria database"}, "values": {"magnetic_order": "ferromagnetic", "kind_of_order_is_decided_in_this_method": false, "net_moment_μB_per_formula_unit": 5.0, "magnetisation_T": 0.25, "site_moments_μB": {"Pu": 4.71}, "with_spin_orbit": {"sizes_of_spin_moments_μB": {"Pu": 4.55}, "net_spin_moment_μB_per_formula_unit": 4.86}, "without_it_on_the_same_k_points": {"sizes_of_spin_moments_μB": {"Pu": 4.71}, "net_spin_moment_μB_per_formula_unit": 5.0}, "list_of_orders_from_another_structure_or_filling": [{"order": "parallel spins", "energy_meV_per_magnetic_atom": 0}, {"order": "spins opposed in none of the Pu–Pu pairs at 6.70 Å and all at 7.09 Å", "energy_meV_per_magnetic_atom": 0.0}, {"order": "spins opposed in all of the Pu–Pu pairs at 6.70 Å and 2/3 at 7.09 Å", "energy_meV_per_magnetic_atom": 0.1}, {"order": "spins opposed in all of the Pu–Pu pairs at 6.70 Å and 1/3 at 7.09 Å", "energy_meV_per_magnetic_atom": 0.1}]}, "ground_state": {"method": "r²SCAN+rVV10", "program": "dft", "energy_above_hull_meV_per_atom": 38}, "notes_on_the_results": {"notes": ["By their coarse meshes of k-points, the list's energies can be several meV off.", "The runs in the list of orders had another structure, spin state or filling of the orbitals than the ground state, so their energies don't measure the coupling of its spins.", "The lowest orders that were compared lie within 1 meV per magnetic atom of each other, so in this method the crystal would order only below about 10 K, if at all, unless other pairs of spins couple more strongly.", "The magnetic order is undecided, since the lowest states are too close to rank with confidence. One of them has opposed spins and no net moment, and the values are for another.", "This is the lowest state found from 14 collinear starts. The list's distances and energies, per Pu, are from rougher runs with fewer k-points, on one structure close to the final one. With the two compared states relaxed and with the full k-points, the best other state (spins opposed in half of the pairs at 6.70 Å and half at 7.09 Å) lies within 0.1 meV per Pu of it. The list leaves out further states, from +0.5 up.", "Parallel spins gain 273 meV per Pu on leaving the crystal's symmetry, under which the electrons share a degenerate level's orbitals equally. That comes from filling some of those orbitals rather than others, together with the distortion, and mostly from the filling if the atoms hardly move.", "Spin–orbit coupling, which the search of orders leaves out, splits an f shell's levels by itself, so the real crystal may gain nothing by distorting.", "A distortion to a lower symmetry strains the crystal by up to 0.4% and shifts atoms by up to 0.01 Å, which is averaged out in the structure that is given."]}}